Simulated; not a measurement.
{"formula": "Y5Cu3", "space_group": "P4/mmm", "property": "surface energy and work function", "of": {"face": "(1 0 1)", "termination": "half a plane of Cu, with Cu at 0.37 Å and Y at 0.97 Å beneath it as cut"}, "method": {"name": "r²SCAN on a slab", "program": "dft", "known_error": "In our r²SCAN tests, work functions were 0.2 eV too low on average and up to 0.7 (37 faces of 16 crystals), and five elements' mean surface energies within 21% of measurement; compounds' are untested."}, "notes": ["The surface stress is rough: in our test on one face of a metal, it went from 0.8 to 1.9 N/m with the mesh and the thickness.", "The cut leaves half of one plane on each side, and a face that ends in a whole plane can have very different values.", "The cut breaks 21.1 Y–Cu (2.97 to 3.01 Å), 15.8 Y–Y (3.48 to 3.81 Å) and 7.0 Cu–Cu (3.48 Å) bonds per nm², for the two new faces together.", "The slab is bare and stoichiometric. A learned potential (PET-OMat) chose its cut and starting positions, from which r²SCAN relaxed it. A reconstruction may have been missed, and no other thickness was tried."], "structure": {"cell": {"a": 3.475, "c": 16.015}, "sites": [["Y", "1a", 0, 0, 0], ["Y", "2g", 0, 0, 0.213], ["Y", "2h", 0.5, 0.5, 0.3948], ["Cu", "1b", 0, 0, 0.5], ["Cu", "2h", 0.5, 0.5, 0.1086]], "relaxed_in": "r²SCAN", "starting_structure": "a calculated one from the Alexandria database", "slab": {"atoms": 48, "thickness_A": 10.2, "surface_cell": {"a": 3.48, "b": 32.78, "gamma": 90.0}}}, "values": {"surface_energy_J_per_m2": 1.3, "work_function_eV": 3.5, "tensile_surface_stress_averaged_over_directions_N_per_m": 0.9, "outer_atoms_move_out_from_slab_middle_A": {"Cu": -0.46}}, "ground_state": {"method": "r²SCAN", "program": "dft", "energy_above_hull_meV_per_atom": 39, "magnetic_order": "none"}, "notes_on_the_results": {"notes": ["Another cut of this face gives 1.33 J/m², as the mean of its two sides."]}, "run_times": {"this_property": ["The learned potential PET-OMat, first guess at the structure, which DFT may not use (8 atoms): 12 s on 4 vCPUs (AMD EPYC).", "The learned potential PET-OMat, screening and relaxations of candidate slabs, 3 runs (at most 112 atoms): from 39 s (1 face) to 3.9 min (15 faces) on 16 vCPUs (AMD EPYC), summing to 5.2 min.", "r²SCAN relaxation in a fixed cell (8 atoms, 121 k-points, cell with vacuum, 3 steps): 31 s on 4 vCPUs (Intel Xeon).", "r²SCAN relaxation in a fixed cell, 6 runs (cell with vacuum): from 30 s (24 atoms, 33 k-points, 4 steps) to 4.2 min (48 atoms, 22 k-points, 7 steps) on 16 vCPUs, summing to 9.2 min.", "r²SCAN single point, 2 runs (8 atoms): 49 s (256 k-points, cell with vacuum) and 73 s (1,216 k-points) on 4 vCPUs (Intel Xeon).", "r²SCAN single point, 9 runs: from 9 s (8 atoms, 1,280 k-points) to 77 s (48 atoms, 32 k-points, cell with vacuum) on 16 vCPUs (AMD EPYC), summing to 6.2 min.", "Together these used 5.7 vCPU-hours.", "These runs were for 7 cuts of its faces together."]}}